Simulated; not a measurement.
{"material": "amorphous SiO₂/largely crystalline HfO₂ with an oxide layer of 75% Hg and 25% Ta", "family": "dipole layers between amorphous silica and largely crystalline hafnia", "design": {"dopant": "Hg", "codopant": "Ta", "share": 25}, "added_cations_1e14_per_cm2": {"Hg": 5.44, "Ta": 1.81}, "method": "Learned potentials made this structure. NEP89 quenched the two films, and PET-MAD relaxed them, and then, with every mass set to 25 u, melted the middle of the stack at 5000 K, held it at 3200 K for 4.5 ps, cooled it to 1400 K in 9 ps and then to 100 K, and relaxed it. r²SCAN at 500 eV (PAW, Γ point, dipole correction) then relaxed it for up to 12 steps, towards 0.12 eV/Å. Atoms tagged 0 stayed where the potentials put them, and those tagged 2 moved as one body. The undoped stacks' and crystalline oxides' values were calculated beforehand in the DFT code, with the same PAW files. A threshold shift is the vacuum step of a blank, which is the same stack with a layer of HfO₂, less this stack's.", "check_against_measurements": "This method missed its check: for six elements, differences between mean shifts were 0.32 V off, where 0.25 was allowed and predicting no change gives 0.44. That supports a large change's direction, and not its size. The other quantities are unchecked. No measured shift was compared for Hg.", "limits": "There is no silicon channel, gate metal or fixed charge, and the layer was put at the interface by hand. The potentials have no explicit long-range electrostatics. PET-MAD's energies favour large dipoles more than r²SCAN's do, so it probably exaggerates differences between layers. The slab's free faces can set its gap. The melt's height is fixed by an assumed volume for each oxide, which the added thickness mostly repeats.", "note": "This is one small glass. Its step scatters from glass to glass by 0.6 to 1.2 V, depending on the layer, so only the mean of many is a prediction. A state's shares are as the DFT code divides it among the atoms, and another division would give other shares.", "zero_of_the_shifts": "The blank only adds HfO₂ to HfO₂, which should shift nothing, yet its vacuum step lies 0.26 ± 0.05 V from that of the stack with no layer, for an unknown cause. So the zero of these shifts is unsure by about that much, and those from the blank were mostly more negative than the measured ones.", "left_out_of_the_mean_because": "the gap was under 0.2 eV", "r2SCAN": {"vacuum_step_hafnia_less_silica_eV": -0.317, "slab_gap_eV": 0.015, "highest_filled_state_shares": {"O": 0.93, "Si": 0.0, "Hf": 0.02, "Ta": 0.0, "Hg": 0.04}, "lowest_empty_state_shares": {"O": 0.44, "Si": 0.02, "Hf": 0.0, "Ta": 0.01, "Hg": 0.53}, "threshold_shift_V": -0.599, "largest_force_left_eV_per_angstrom": 0.226, "dopants": {"Hg": {"effective_coordination_number": 1.97, "oxygen_bond_angstrom": 2.063, "share_of_its_oxygens_on_Si": 0.73, "share_of_its_oxygens_on_Hf": 0.27}, "Ta": {"effective_coordination_number": 5.32, "oxygen_bond_angstrom": 1.956, "share_of_its_oxygens_on_Si": 0.25, "share_of_its_oxygens_on_Hf": 0.67}}, "Si_O_Si_bridges": 43, "oxygens_on_one_Si": 10, "O_O_bonds": 0}, "structure_from_the_learned_potentials": {"cell_angstrom": [10.5, 10.5, 30.0], "elements": "O O O O O O O O O O Si O O Si O Si O Si Si Si O O Si O Si Si O O O O O O O O O Si Si Si Si O O O O Si Si Si Si O O O O O O Si O Si Si Si O Si Si O O O Si O O O O O O O O O Hf O O Hf O O O O Hf Hf O Hf Hf O O O O O O O Hf Hf Hf O O O Hf O O O O Hf O O O O O Hf Hf O O O O Hf O O O Hf Hf O O Hf Hf O O O Hf O Hf O O Hf Hf O Hf O Hf O O O O Ta O O Hg O Hg Ta Hg O Hg Hg O O O O O O Hg", "tags": "1111110101100110011011001100011111101000000011001010110101000101010000002122121222221111211211111221122111122212122222112121221122222111112122111111111111111111111", "positions_angstrom": [[1.967, 5.044, 11.87], [3.22, 5.111, 16.22], [9.561, 10.311, 11.232], [1.367, 0.477, 10.238], [9.978, 4.795, 11.237], [4.97, 3.713, 15.281], [4.453, 9.65, 7.125], [8.168, 2.474, 19.002], [8.537, 1.467, 6.677], [8.535, 7.005, 10.896], [3.173, 6.058, 12.198], [7.376, 3.233, 5.364], [0.946, 4.693, 7.366], [3.65, 4.562, 14.739], [5.389, 0.205, 10.943], [6.876, 3.673, 9.287], [5.668, 2.308, 6.889], [4.119, 0.684, 11.928], [1.758, 2.014, 10.614], [7.638, 4.477, 6.405], [7.54, 4.652, 10.358], [6.973, 2.107, 9.792], [7.037, 1.801, 6.149], [3.736, 7.984, 9.184], [9.939, 0.554, 15.547], [10.429, 10.314, 9.888], [4.227, 7.091, 6.778], [0.634, 2.072, 6.957], [2.06, 8.692, 7.259], [8.189, 8.807, 12.662], [3.943, 5.656, 13.57], [4.199, 6.063, 10.932], [9.444, 0.266, 13.971], [0.844, 2.659, 11.791], [7.026, 6.463, 13.05], [10.15, 5.696, 7.389], [7.397, 7.566, 11.928], [1.544, 3.213, 7.695], [5.978, 0.838, 9.536], [6.539, 0.26, 5.772], [0.088, 8.867, 9.091], [5.784, 6.479, 8.754], [7.687, 3.846, 7.903], [4.573, 2.698, 8.015], [2.156, 8.847, 13.167], [4.949, 7.151, 10.004], [0.469, 8.68, 7.509], [9.09, 5.178, 6.264], [6.056, 7.897, 10.989], [5.279, 3.87, 8.929], [3.084, 10.026, 12.451], [10.352, 9.984, 6.733], [3.259, 1.871, 11.214], [9.565, 9.702, 12.749], [9.738, 0.863, 8.864], [0.63, 4.215, 12.25], [5.798, 6.813, 7.147], [8.91, 5.553, 10.335], [4.536, 1.378, 8.971], [9.944, 0.983, 7.263], [3.575, 8.362, 7.595], [2.532, 8.674, 14.715], [6.461, 5.6, 6.318], [3.282, 2.356, 17.339], [6.073, 9.755, 6.988], [4.825, 1.327, 13.251], [9.519, 5.755, 8.883], [6.605, 8.215, 6.836], [3.15, 3.108, 7.354], [6.627, 10.364, 8.404], [1.504, 2.949, 9.283], [10.481, 7.232, 6.992], [4.615, 1.353, 22.819], [1.353, 7.857, 18.529], [1.113, 8.074, 24.208], [1.11, 9.328, 22.625], [0.917, 2.565, 18.906], [6.362, 5.489, 23.108], [6.487, 7.996, 20.454], [1.115, 6.602, 22.821], [6.361, 4.115, 24.578], [8.109, 9.33, 22.626], [9.862, 5.491, 23.108], [4.614, 2.822, 24.21], [9.397, 9.925, 16.58], [1.089, 3.876, 20.502], [9.86, 1.355, 19.4], [9.859, 5.22, 20.95], [8.112, 6.605, 22.818], [9.9, 5.89, 17.033], [4.519, 0.148, 19.124], [1.116, 4.077, 22.628], [6.388, 10.453, 20.953], [8.2, 10.425, 19.035], [2.779, 6.512, 19.403], [1.171, 9.216, 20.452], [2.763, 1.369, 19.0], [2.864, 1.675, 24.636], [2.862, 4.116, 24.587], [6.005, 5.184, 17.44], [8.058, 3.917, 20.51], [9.858, 1.676, 24.636], [2.864, 6.926, 24.636], [4.512, 7.502, 19.064], [5.279, 2.848, 18.727], [6.485, 6.748, 18.687], [2.865, 5.25, 21.054], [6.362, 9.366, 24.584], [8.113, 1.358, 22.81], [4.613, 6.604, 22.817], [2.804, 10.491, 20.99], [9.86, 0.24, 23.109], [4.711, 3.879, 20.51], [6.361, 6.924, 24.635], [9.862, 6.926, 24.634], [4.619, 9.329, 22.623], [4.61, 4.077, 22.627], [2.862, 0.24, 23.108], [1.116, 0.082, 18.947], [6.381, 2.665, 20.887], [1.112, 1.353, 22.825], [4.621, 9.106, 20.458], [4.614, 8.074, 24.208], [9.908, 0.0, 20.979], [2.863, 9.367, 24.577], [8.113, 2.824, 24.204], [6.439, 1.244, 19.29], [6.516, 0.549, 17.311], [8.113, 4.082, 22.622], [6.367, 1.673, 24.633], [8.112, 8.074, 24.209], [9.861, 4.118, 24.58], [6.365, 0.237, 23.108], [2.779, 7.992, 20.795], [8.337, 7.921, 18.569], [9.843, 6.422, 18.986], [8.221, 9.014, 20.477], [6.258, 8.122, 17.284], [1.112, 2.826, 24.213], [2.565, 7.535, 12.318], [2.863, 5.488, 23.113], [9.858, 9.367, 24.581], [10.001, 7.954, 20.509], [1.059, 0.363, 15.684], [7.237, 9.446, 15.228], [7.515, 9.505, 17.087], [3.876, 4.891, 18.834], [8.109, 5.392, 19.115], [8.613, 5.286, 13.586], [0.532, 9.006, 12.918], [6.742, 3.193, 13.661], [4.567, 3.975, 17.232], [1.745, 8.406, 16.567], [2.948, 2.712, 20.486], [9.79, 3.977, 16.516], [6.01, 0.094, 14.269], [1.098, 5.321, 19.113], [9.461, 2.029, 16.011], [10.473, 4.404, 13.725], [6.243, 5.229, 20.892], [2.61, 3.556, 14.024], [9.851, 2.71, 20.881], [2.005, 1.964, 15.0]]}, "structure_after_r2SCAN": {"cell_angstrom": [10.5, 10.5, 30.0], "elements": "O O O O O O O O O O Si O O Si O Si O Si Si Si O O Si O Si Si O O O O O O O O O Si Si Si Si O O O O Si Si Si Si O O O O O O Si O Si Si Si O Si Si O O O Si O O O O O O O O O Hf O O Hf O O O O Hf Hf O Hf Hf O O O O O O O Hf Hf Hf O O O Hf O O O O Hf O O O O O Hf Hf O O O O Hf O O O Hf Hf O O Hf Hf O O O Hf O Hf O O Hf Hf O Hf O Hf O O O O Ta O O Hg O Hg Ta Hg O Hg Hg O O O O O O Hg", "tags": "1111110101100110011011001100011111101000000011001010110101000101010000002122121222221111211211111221122111122212122222112121221122222111112122111111111111111111111", "positions_angstrom": [[1.806, 5.049, 11.682], [2.934, 4.888, 15.93], [9.546, 10.365, 11.194], [1.393, 0.444, 10.198], [9.868, 4.662, 11.248], [4.724, 3.645, 14.846], [4.453, 9.65, 7.125], [7.903, 2.239, 18.549], [8.537, 1.467, 6.677], [8.524, 6.952, 10.904], [3.005, 6.074, 11.983], [7.376, 3.233, 5.364], [0.946, 4.693, 7.366], [3.346, 4.473, 14.427], [5.376, 0.181, 10.923], [6.876, 3.673, 9.287], [5.668, 2.308, 6.889], [4.097, 0.691, 11.864], [1.738, 1.988, 10.581], [7.638, 4.477, 6.405], [7.486, 4.667, 10.365], [6.968, 2.109, 9.81], [7.037, 1.801, 6.149], [3.736, 7.984, 9.184], [9.879, 0.211, 15.488], [10.437, 10.313, 9.866], [4.227, 7.091, 6.778], [0.634, 2.072, 6.957], [2.06, 8.692, 7.259], [8.175, 8.792, 12.543], [3.691, 5.661, 13.393], [4.132, 5.988, 10.82], [9.338, 0.264, 13.908], [0.768, 2.57, 11.742], [7.047, 6.44, 13.084], [10.15, 5.696, 7.389], [7.374, 7.525, 11.906], [1.544, 3.213, 7.695], [5.978, 0.838, 9.536], [6.539, 0.26, 5.772], [0.088, 8.867, 9.091], [5.784, 6.479, 8.754], [7.687, 3.846, 7.903], [4.573, 2.698, 8.015], [2.117, 8.828, 13.005], [4.922, 7.121, 9.98], [0.469, 8.68, 7.509], [9.09, 5.178, 6.264], [6.003, 7.822, 11.022], [5.279, 3.87, 8.929], [3.061, 10.049, 12.393], [10.352, 9.984, 6.733], [3.249, 1.898, 11.18], [9.519, 9.708, 12.675], [9.738, 0.863, 8.864], [0.582, 4.122, 12.222], [5.798, 6.813, 7.147], [8.898, 5.508, 10.329], [4.536, 1.378, 8.971], [9.944, 0.983, 7.263], [3.575, 8.362, 7.595], [2.568, 8.519, 14.505], [6.461, 5.6, 6.318], [3.119, 2.109, 16.878], [6.073, 9.755, 6.988], [4.826, 1.345, 13.186], [9.519, 5.755, 8.883], [6.605, 8.215, 6.836], [3.15, 3.108, 7.354], [6.627, 10.364, 8.404], [1.504, 2.949, 9.283], [10.481, 7.232, 6.992], [4.391, 1.163, 22.355], [1.092, 7.616, 18.136], [0.889, 7.884, 23.745], [0.886, 9.138, 22.162], [0.77, 2.342, 18.448], [6.138, 5.3, 22.644], [6.281, 7.793, 20.031], [0.891, 6.413, 22.357], [6.137, 3.925, 24.115], [7.885, 9.14, 22.162], [9.638, 5.302, 22.645], [4.391, 2.633, 23.746], [9.313, 9.384, 16.218], [0.889, 3.645, 20.056], [9.652, 1.139, 18.828], [9.65, 5.019, 20.47], [7.888, 6.416, 22.354], [9.642, 5.547, 16.591], [4.315, -0.106, 18.654], [0.892, 3.887, 22.165], [6.186, 10.243, 20.476], [8.004, 10.156, 18.551], [2.558, 6.312, 19.001], [0.93, 9.013, 20.018], [2.546, 1.101, 18.604], [2.64, 1.485, 24.172], [2.638, 3.926, 24.123], [5.829, 4.944, 17.008], [7.853, 3.664, 20.059], [9.634, 1.486, 24.172], [2.641, 6.737, 24.172], [4.299, 7.253, 18.656], [5.055, 2.575, 18.262], [6.283, 6.48, 18.353], [2.64, 5.031, 20.595], [6.138, 9.177, 24.12], [7.889, 1.168, 22.346], [4.389, 6.415, 22.353], [2.578, 10.308, 20.486], [9.636, 0.05, 22.645], [4.484, 3.641, 20.115], [6.137, 6.734, 24.172], [9.639, 6.736, 24.171], [4.395, 9.139, 22.16], [4.386, 3.888, 22.164], [2.638, 0.051, 22.645], [0.908, -0.158, 18.47], [6.141, 2.434, 20.411], [0.888, 1.163, 22.362], [4.405, 8.876, 20.021], [4.39, 7.884, 23.744], [9.68, -0.198, 20.48], [2.639, 9.177, 24.114], [7.889, 2.634, 23.741], [6.232, 0.964, 18.804], [6.35, 0.228, 16.846], [7.889, 3.892, 22.159], [6.143, 1.483, 24.169], [7.888, 7.885, 23.746], [9.637, 3.928, 24.116], [6.141, 0.048, 22.644], [2.552, 7.795, 20.362], [8.125, 7.647, 18.159], [9.648, 6.175, 18.608], [8.029, 8.803, 20.071], [6.038, 7.842, 16.892], [0.889, 2.636, 23.749], [2.459, 7.58, 12.029], [2.64, 5.298, 22.649], [9.634, 9.178, 24.117], [9.787, 7.725, 20.082], [1.005, 0.142, 15.467], [7.108, 9.09, 14.847], [7.36, 9.143, 16.734], [3.675, 4.662, 18.431], [7.916, 5.131, 18.666], [8.718, 5.443, 13.678], [0.488, 9.018, 12.862], [6.194, 3.532, 13.212], [4.368, 3.796, 16.894], [1.678, 8.168, 16.265], [2.747, 2.492, 20.038], [9.628, 3.576, 16.404], [5.945, -0.055, 14.084], [0.903, 5.084, 18.653], [9.42, 1.503, 16.401], [10.433, 4.355, 13.714], [6.0, 5.033, 20.356], [2.346, 3.447, 13.682], [9.636, 2.508, 20.329], [1.851, 1.824, 14.77]]}, "run_times": ["melt and quench of 2 cells with the learned potential PET-MAD, 64 runs (163 atoms): 2,090 to 4,747 s each on 4 vCPUs (AMD EPYC, Intel Xeon).", "r²SCAN relaxation, 121 runs (163 atoms): 178 to 1,068 s each on 16 vCPUs (AMD EPYC, Intel Xeon).", "HSE06 single point, 3 runs (163 atoms): 569 to 988 s each on 16 vCPUs (AMD EPYC, Intel Xeon)."]}